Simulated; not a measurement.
{"formula": "SrFe4O8", "space_group": "P-1", "property": "electric field gradients and quadrupole couplings", "method": {"name": "r²SCAN+U (U = 2.5 eV on Fe)", "program": "dft", "known_error": "In our tests on 74 crystals, none a known magnet or with a U, 83 quadrupole couplings lay typically 10% from the measured ones, but small ones can be far off, and in four salts with nearly degenerate d orbitals Fe's Mössbauer splittings were mostly 1.6 to 3 times too large."}, "notes": ["The gradients are for atoms at rest. Vzz is the tensor's principal value of largest size. A coupling is the size of eQVzz/h, for the isotope's tabulated quadrupole moment Q (Stone, IAEA, INDC(NDS)-0833, 2021). A site's number counts its element's sites in the structure's order.", "The gradients are those of the magnetic state, whose order, uneven filling of the orbitals or slight distortion can give a site a gradient or an asymmetry that the structure's symmetry forbids. Where it makes a site's atoms differ, the largest is given. An NQR line leaves out the hyperfine field of that order, which would split it.", "The remaining notes are on the crystal's structure and ground state.", "In our tests on oxides, the gap in r²SCAN with a U missed measured ones by 0.5 eV on average, and was about as often too wide as too narrow.", "r²SCAN+U can choose the wrong magnetic order, or give one to a crystal that really has none."], "caution": "Some of these results are doubtful; see the notes after them.", "structure": {"cell": {"a": 5.832, "b": 5.946, "c": 6.798, "alpha": 65.11, "beta": 65.23, "gamma": 60.85}, "sites": [["Sr", "1a", 0, 0, 0], ["Fe", "1b", 0, 0, 0.5], ["Fe", "1f", 0.5, 0, 0.5], ["Fe", "1g", 0, 0.5, 0.5], ["Fe", "1h", 0.5, 0.5, 0.5], ["O", "2i", 0.2136, 0.1979, 0.3297], ["O", "2i", 0.2157, 0.7014, 0.3244], ["O", "2i", 0.2602, 0.2821, 0.6695], ["O", "2i", 0.2621, 0.7851, 0.6711]], "relaxed_in": "r²SCAN+U (U = 2.5 eV on Fe)", "starting_structure": "a guess, made by putting other elements into another crystal's structure, and relaxing or resizing it with learned potentials"}, "values": {"sites": {"Sr": {"Vzz_1e21_V_per_m2": -11.5, "asymmetry": 0.33, "isotope": "87Sr", "quadrupole_coupling_size_MHz": 84.5, "highest_NQR_line_MHz": 14.0}, "Fe1": {"Vzz_1e21_V_per_m2": -4.83, "asymmetry": 0.92}, "Fe2": {"Vzz_1e21_V_per_m2": 4.24, "asymmetry": 0.87}, "Fe3": {"Vzz_1e21_V_per_m2": 2.6, "asymmetry": 0.36}, "Fe4": {"Vzz_1e21_V_per_m2": 3.55, "asymmetry": 0.59}, "O1": {"Vzz_1e21_V_per_m2": 5.29, "asymmetry": 0.68, "Vzz_axis": "towards a neighbouring Fe", "isotope": "17O", "quadrupole_coupling_size_MHz": 3.27, "highest_NQR_line_MHz": 0.914}, "O2": {"Vzz_1e21_V_per_m2": 5.28, "asymmetry": 0.31, "Vzz_axis": "towards a neighbouring Fe", "isotope": "17O", "quadrupole_coupling_size_MHz": 3.27, "highest_NQR_line_MHz": 0.963}, "O3": {"Vzz_1e21_V_per_m2": 5.59, "asymmetry": 0.22, "Vzz_axis": "towards a neighbouring Fe", "isotope": "17O", "quadrupole_coupling_size_MHz": 3.46, "highest_NQR_line_MHz": 1.03}, "O4": {"Vzz_1e21_V_per_m2": 4.85, "asymmetry": 0.63, "Vzz_axis": "towards a neighbouring Fe", "isotope": "17O", "quadrupole_coupling_size_MHz": 3.0, "highest_NQR_line_MHz": 0.843}}}, "ground_state": {"method": "r²SCAN+U", "program": "dft", "energy_above_hull_meV_per_atom": 126, "magnetic_order": "ferrimagnetic"}, "notes_on_the_results": {"notes": ["By Löwdin's projections, O1's p orbital along the axis of Vzz holds 1.57 electrons, and the two across it 1.72 each on average; O2's p orbital along the axis of Vzz holds 1.59 electrons, and the two across it 1.73 each on average; O3's p orbital along the axis of Vzz holds 1.60 electrons, and the two across it 1.75 each on average. These counts move charge from anions to cations, so they compare only between sites with like neighbours, and to about 0.03 electron. In our tests an imbalance of under 0.2 electron followed the gradient poorly.", "Where the asymmetry is near 1, Vzz's sign and axis say little.", "The remaining notes are on the crystal's structure and ground state.", "The crystal's relaxation began in space group R-3m with 13 atoms in the primitive cell, and didn't keep that symmetry.", "Its opposed Fe moments are equal, as in an antiferromagnet, and it counts as ferrimagnetic only because no symmetry relates their sites.", "The pattern of the opposed spins is in doubt, since the order that was lowest in rougher runs seems to lack a change of structure by which the ground state gained.", "The electrons with a U may settle in several states, and this is the lowest that a search found in this cell."]}, "run_times": {"this_property": ["r²SCAN+U single point with electric field gradients (13 atoms, 270 k-points, spin-polarised): 36 s on 16 vCPUs (AMD EPYC).", "r²SCAN+U single point (13 atoms, 270 k-points, spin-polarised): 44 s on 16 vCPUs (AMD EPYC).", "Together these used 21 vCPU-minutes."]}}